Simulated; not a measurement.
{"formula": "Sc2BiS", "space_group": "R-3m", "property": "optical response and colour of a metal", "method": {"name": "r²SCAN", "program": "dft", "known_error": "In our tests on 21 metals, its reflectance near 633 nm missed the measured one by 4 percentage points in the median, but by 19 to 28 in copper, TiN and AuAl₂, and in an earlier test by 38 in VN."}, "notes": ["The spectrum is that of independent particles, without local fields or spin–orbit coupling. The free electrons' damping isn't calculated, but taken as 0.1 eV. The transitions between bands are smeared by 0.1 eV, and their lifetimes, which would smooth peaks and dips, are left out.", "A reflectance is a flat surface's at normal incidence, and the colour is that of its mirror reflection in daylight. They and ε are means over polarisations. The film is free-standing and has that mean ε, and the sunlight is AM1.5G. The sphere is far smaller than the wavelength, and a value for a range is a mean over photon energy.", "The lowest plasmon is taken as the first energy at which ε₁ rises through zero with an ε₂ under 2, or under 5 if that zero is sharp. The strongest peak of energy loss can lie far higher. Over 8 eV ε₁ often grazes zero, so the plasmon can be many eV wide, and another zero could have counted. Its energy hasn't been tested against measurement."], "values": {"unscreened_plasma_energy_of_free_electrons_eV": 3.62, "least_unscreened_plasma_energy_over_polarisations_eV": 2.28, "polarisation_of_plasmon_and_onset": "across c", "lowest_plasmon_eV": 17.17, "interband_onset_eV": null, "reflectance_percent": {"450 nm": 45, "550 nm": 46, "633 nm": 46, "650 nm": 46}, "permittivity_at_633_nm": {"ε1": 5.2, "ε2": 17}, "interband_ε2": {"0.5 eV": 12, "0.75 eV": 18, "1 eV": 13, "1.25 eV": 10, "1.5 eV": 13, "2 eV": 16, "3 eV": 9.9, "5 eV": 8.4}, "colour_CIELAB": {"L*": 74, "a*": -1, "b*": 1, "C*": 2}, "sunlight_absorbed_by_an_opaque_piece_percent": 53, "daylight_through_a_10_nm_film_percent": 29, "width_of_hyperbolic_range_eV": 0.06, "absorption_of_a_small_sphere_in_water_um2_per_um3": {"400 to 700 nm": 17, "700 to 1350 nm": 7.5}, "mean_interband_ε2_from_800_to_2500_nm": 13}, "structure": {"cell": {"a": 3.901, "c": 19.978}, "sites": [["Sc", "6c", 0, 0, 0.2368], ["Bi", "3a", 0, 0, 0], ["S", "3b", 0, 0, 0.5]], "relaxed_in": "r²SCAN", "starting_structure": "a calculated one from the Alexandria database"}, "ground_state": {"method": "r²SCAN", "program": "dft", "energy_above_hull_meV_per_atom": 94, "magnetic_order": "none"}, "notes_on_the_results": {"notes": ["The free electrons' plasma energy is 3.62 eV (4.1 across c and 2.3 along c). The plasmon is given for light polarised across c, where the crystal conducts best. That polarisation's ε₁ first rises through zero at 1.25 eV, but with an ε₂ of 8.8 that is too damped to count as a plasmon. The lowest zero that is sharp, or has little loss, is the plasmon at 17.17 eV.", "Up to 8 eV, the mean ε₂ of the transitions between bands has local peaks of 18 at 0.8 eV, 18 at 1.8 eV and 9.4 at 5.2 eV. For light polarised across c, the ε₂ of the transitions between bands is already over 1 at 0.3 eV, the lowest energy that is looked at, so no onset is given. A clear window, in which it stays under 1 just above the plasmon, is looked for only where the plasmon lies under 5 eV.", "At 633 nm, by axis, ε is 7.6 + 13i across c and 0.24 + 23i along c. Depending on the polarisation, it reflects 41% across c and 56% along c, a contrast of 14 points by the unrounded values.", "Between 0.5 and 5 eV, a small sphere of it in water absorbs with its most prominent peak at 1.21 eV, where its cross-section for each volume is 9.9 μm² per μm³ and ε is −1.2 + 9.1i for the polarisation that absorbs most. By 5 eV that cross-section has risen further, to 46. The sphere's plasmon needs ε₁ near −3.5 and a small ε₂.", "From 0.52 eV to 0.58 eV the crystal is hyperbolic: ε₁ is negative for one polarisation and positive for another, and in both larger in size than ε₂. The loss matters least at 0.54 eV, where ε is −32 + 26i across c and 12 + 10i along c. Its lower end is set by the positive ε₁, and just beyond it ε is 10 + 10i along c. Its upper end is set by the negative ε₁, and just beyond it ε is −24 + 25i across c."]}, "run_times": {"this_property": ["r²SCAN single point with independent-particle optics (4 atoms, 864 k-points, 36 empty bands): 3.5 min on 4 vCPUs (AMD EPYC)."]}}